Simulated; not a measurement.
{"formula": "CoRh2Ir", "space_group": "I-4m2", "property": "orbital make-up of the electronic states", "method": {"name": "r²SCAN, with Löwdin's projections of the states", "program": "our DFT code", "known_error": "In our tests on 61 crystals, our DFT code and VASP agreed within 0.05 eV on a centre and 1 point on a share nine times in ten, but another choice of orbitals often changes a share by 10 to 60% of itself, and typically moves a centre by 0.1 eV, or by 0.3 for an early metal's d and 0.7 for a metal's p."}, "notes": ["Our DFT code projects the states on free atoms' orbitals, made orthogonal by Löwdin's method, and our own script averages over energy, so counts and shares are approximate.", "A shell's centre is the mean energy of the middle 80% of its filled states, over all its element's atoms, and its marks are the means around their 10% and 90% points. Its count includes its share of the bonds, so a formally empty shell has one too.", "Energies are from the Fermi level, and states are counted down to −12 eV. A shell may have gaps between its marks, so its centre is a mean and needn't be a level. Weight in a distant band can pull a mark far out, and the centre too.", "Densities of states are of both spins, and are converged to about 5%, except beside narrow peaks and in dips. Those at the Fermi level are averaged over about 0.1 eV, so beside a steep edge they take in its tail.", "The rest of the states lies in shells that aren't named, such as most elements' outer s, or in no orbital, as between the atoms. Most metals' empty p shells aren't projected on, so their neighbours' counts and shares take in part of that weight.", "These states are calculated without spin–orbit coupling, which would split Ir 5d.", "The remaining notes are on the crystal's structure and ground state.", "r²SCAN puts the magnetic metals Cr, Fe and Co too low in energy beside many of their compounds, so one that has been made can seem unstable, most of all where that element is among its competing phases.", "r²SCAN can give a metal moments that are too large, or that the real one lacks, and can choose the wrong order."], "structure": {"cell": {"a": 3.792, "c": 7.413}, "sites": [["Co", "2a", 0, 0, 0], ["Rh", "2b", 0, 0, 0.5], ["Rh", "2c", 0, 0.5, 0.25], ["Ir", "2d", 0, 0.5, 0.75]], "relaxed_in": "r²SCAN", "starting_structure": "a calculated one from the Alexandria database"}, "values": {"filled_shells": {"Co 3d": {"electrons_per_atom": 7.6, "centre_eV": -2.91, "lower_mark_eV": -5.2, "upper_mark_eV": -0.7}, "Rh 4d": {"electrons_per_atom": 8.2, "centre_eV": -3.17, "lower_mark_eV": -5.7, "upper_mark_eV": -0.8}, "Ir 5d": {"electrons_per_atom": 7.9, "centre_eV": -3.47, "lower_mark_eV": -5.8, "upper_mark_eV": -0.8}}, "states_at_the_fermi_level_per_eV_per_atom": 0.75, "mean_states_per_eV_per_atom_in_ranges_from_the_fermi_level": {"−1.5 to 0 eV": 1.33, "−0.3 to 0 eV": 0.82, "0 to 0.3 eV": 0.82, "0 to 1.5 eV": 1.08}, "shares_at_the_fermi_level_percent": {"Rh 4d": 41, "Co 3d": 28, "Ir 5d": 24, "the rest": 7}, "states_at_the_fermi_level_per_eV_per_atom_of_its_element": {"Co 3d": 0.83, "Rh 4d": 0.61, "Ir 5d": 0.71}}, "ground_state": {"method": "r²SCAN", "program": "our DFT code", "energy_above_hull_meV_per_atom": 28, "magnetic_order": "ferromagnetic"}, "notes_on_the_results": {"notes": ["Within 1.5 eV of the Fermi level the density of states, per eV and atom and averaged over about 0.1 eV, is highest (1.81) at −1.15 eV. Within 1.5 eV of the Fermi level it is lowest (0.55) at the upper end of that range."]}, "run_times": {"this_property": ["Our DFT code, r²SCAN single point with density of states (4 atoms, 11×11×11 k-mesh, 19×19×19 k-mesh for the density of states, spin-polarised): 45 s on 16 vCPUs (Intel Xeon)."]}}